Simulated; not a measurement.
{"formula": "CaSc2S4", "space_group": "Pnma", "property": "phonon spectrum", "method": {"name": "harmonic phonons by finite displacements in r²SCAN", "program": "The DFT code for the forces and phonopy 4.13 for the interpolation, with our own scripts for the force constants and sums", "known_error": "In our tests of r²SCAN on insulators without moments, the highest optical frequency at Γ, without any longitudinal shift, was typically 1.3% from the measured one (91 crystals) and the entropy at 298 K 1.2% (62), with nine in ten within about 6 and 4%, but one soft polar mode was 30% too low."}, "notes": ["The force constants are from frozen waves at 8 distinct wavevectors, on a superlattice that is at least 7 Å across.", "The LO–TO splitting is from Born charges and ε∞ found by perturbation theory with r²SCAN.", "The optical frequencies at Γ are without the shift of the longitudinal modes.", "On a superlattice under 10 Å across the displacements may be off by 5% or more, since it has few of the long waves on which they rest.", "The sums over the modes are given whether or not the crystal survives to each temperature, and leave out anharmonicity and thermal expansion.", "An instability between the calculated wavevectors could be missed, as could a weak one to a uniform strain.", "The Debye temperature is that of a Debye spectrum with the same mean frequency, and can lie far from the usual one, which rests on the sound waves.", "The dispersion's lines are in the reciprocal axes of the conventional cell, and run from Γ up to the wave that doubles the primitive cell. A point with * is interpolated, which is least sure for the lowest branches, and can make a real mode imaginary. At ζ = 0 the longitudinal modes have their shift for that direction. On a superlattice under 10 Å across, a low mode with * can be off by half or more, as one was in our test of HfVGe.", "Wavevectors q are in the reciprocal axes of the conventional cell.", "The remaining notes are on the crystal's structure and ground state.", "The gap in r²SCAN is typically 20 to 30% too narrow, by our tests."], "structure": {"cell": {"a": 11.541, "b": 3.735, "c": 13.491}, "sites": [["Ca", "4c", 0.2399, 0.25, 0.1668], ["Sc", "4c", 0.0574, 0.25, 0.3879], ["Sc", "4c", 0.0857, 0.25, 0.9033], ["S", "4c", 0.0916, 0.25, 0.5748], ["S", "4c", 0.298, 0.25, 0.831], ["S", "4c", 0.3747, 0.25, 0.533], ["S", "4c", 0.4668, 0.25, 0.285]], "relaxed_in": "r²SCAN", "starting_structure": "a measured one from the Crystallography Open Database"}, "values": {"has_imaginary_modes": false, "highest_frequency_cm-1": 418, "optical_frequencies_at_gamma_cm-1": [65, 72, 73, 83, 86, 91, 97, 97, 104, 106, 109, 109, 115, 118, 118, 120, 126, 133, 134, 139, 139, 142, 150, 156, 156, 165, 166, 173, 179, 187, 189, 194, 197, 204, 206, 212, 212, 214, 216, 217, 219, 223, 223, 224, 225, 226, 227, 229, 229, 234, 237, 238, 247, 248, 251, 257, 257, 258, 259, 259, 261, 270, 272, 274, 276, 285, 287, 290, 301, 302, 324, 327, 337, 339, 350, 350, 350, 378, 378, 381, 396], "highest_longitudinal_frequency_at_gamma_cm-1": 418, "frequencies_at_zone_boundary_cm-1": {"q = (0, 0, 1/2)": [41, 41, 49, 49, 83, 83, 85, 85, 88, 88, 100, 100, 110, 110, 113, 113, 115, 115, 119, 119, 129, 129, 131, 131, 139, 139, 154, 154, 166, 166, 183, 183, 190, 190, 198, 198, 212, 212, 213, 213, 216, 216, 222, 222, 222, 222, 225, 225, 229, 229, 233, 233, 235, 235, 242, 242, 248, 248, 256, 256, 258, 258, 260, 260, 267, 267, 277, 277, 292, 292, 300, 300, 325, 325, 336, 336, 353, 353, 362, 362, 371, 371, 410, 410], "q = (1/2, 0, 0)": [45, 45, 47, 47, 72, 72, 87, 87, 89, 89, 95, 95, 101, 101, 120, 120, 121, 121, 128, 128, 135, 135, 136, 136, 155, 155, 160, 160, 172, 172, 175, 175, 180, 180, 193, 193, 198, 198, 207, 207, 214, 214, 217, 217, 218, 218, 224, 224, 231, 231, 234, 234, 235, 235, 245, 245, 254, 254, 258, 258, 260, 260, 265, 265, 270, 270, 281, 281, 303, 303, 311, 311, 314, 314, 322, 322, 348, 348, 364, 364, 381, 381, 390, 390], "q = (1/2, 0, 1/2)": [59, 59, 63, 63, 68, 68, 70, 70, 97, 97, 107, 107, 111, 111, 113, 113, 119, 119, 126, 126, 132, 132, 137, 137, 139, 139, 152, 152, 162, 162, 163, 163, 190, 190, 192, 192, 210, 210, 213, 213, 216, 216, 220, 220, 222, 222, 222, 222, 233, 233, 233, 233, 234, 234, 238, 238, 253, 253, 258, 258, 260, 260, 261, 261, 279, 279, 287, 287, 296, 296, 305, 305, 314, 314, 321, 321, 352, 352, 361, 361, 387, 387, 394, 394], "q = (0, 1/2, 1/2)": [105, 105, 109, 109, 131, 131, 133, 133, 136, 136, 137, 137, 138, 138, 141, 141, 145, 145, 148, 148, 154, 154, 156, 156, 164, 164, 169, 169, 178, 178, 187, 187, 196, 196, 204, 204, 209, 209, 209, 209, 232, 232, 234, 234, 240, 240, 240, 240, 251, 251, 252, 252, 256, 256, 261, 261, 262, 262, 270, 270, 276, 276, 279, 279, 280, 280, 282, 282, 289, 289, 299, 299, 302, 302, 305, 305, 315, 315, 328, 328, 340, 340, 343, 343], "q = (0, 1/2, 0)": [105, 105, 109, 109, 130, 130, 133, 133, 136, 136, 136, 136, 137, 137, 140, 140, 143, 143, 146, 146, 159, 159, 161, 161, 164, 164, 172, 172, 176, 176, 186, 186, 197, 197, 201, 201, 207, 207, 214, 214, 233, 233, 234, 234, 234, 234, 238, 238, 249, 249, 254, 254, 259, 259, 262, 262, 264, 264, 267, 267, 271, 271, 273, 273, 284, 284, 285, 285, 294, 294, 297, 297, 304, 304, 312, 312, 319, 319, 319, 319, 341, 341, 343, 343], "q = (1/2, 1/2, 1/2)": [108, 108, 108, 108, 130, 130, 130, 130, 137, 137, 137, 137, 140, 140, 140, 140, 144, 144, 144, 144, 155, 155, 155, 155, 167, 167, 167, 167, 184, 184, 184, 184, 202, 202, 202, 202, 215, 215, 215, 215, 229, 229, 229, 229, 239, 239, 239, 239, 248, 248, 248, 248, 262, 262, 262, 262, 265, 265, 265, 265, 273, 273, 273, 273, 281, 281, 281, 281, 290, 290, 290, 290, 307, 307, 307, 307, 325, 325, 325, 325, 343, 343, 343, 343], "q = (1/2, 1/2, 0)": [108, 108, 108, 108, 130, 130, 130, 130, 135, 135, 135, 135, 139, 139, 139, 139, 146, 146, 146, 146, 160, 160, 160, 160, 168, 168, 168, 168, 182, 182, 182, 182, 201, 201, 201, 201, 216, 216, 216, 216, 228, 228, 228, 228, 238, 238, 238, 238, 249, 249, 249, 249, 260, 260, 260, 260, 265, 265, 265, 265, 272, 272, 272, 272, 278, 278, 278, 278, 297, 297, 297, 297, 309, 309, 309, 309, 321, 321, 321, 321, 343, 343, 343, 343]}, "dispersion_cm-1": {"(ζ, 0, 0)": {"ζ = 0": [0, 0, 0, 66, 72, 73, 83, 86, 91, 97, 100, 105, 106, 109, 109, 115, 118, 118, 120, 126, 133, 134, 139, 139, 150, 156, 156, 159, 165, 172, 179, 182, 187, 189, 194, 197, 204, 206, 212, 212, 214, 216, 217, 219, 223, 224, 225, 225, 226, 227, 229, 229, 234, 237, 238, 247, 251, 257, 257, 258, 258, 259, 259, 261, 270, 272, 275, 276, 285, 290, 301, 302, 324, 327, 337, 338, 348, 350, 350, 373, 378, 378, 386, 396], "ζ = 1/4*": [24, 24, 45, 60, 65, 74, 77, 87, 92, 96, 97, 98, 108, 108, 113, 115, 121, 122, 124, 129, 134, 134, 138, 138, 147, 152, 156, 161, 167, 169, 179, 182, 185, 190, 192, 196, 198, 201, 205, 212, 214, 215, 216, 217, 218, 221, 224, 226, 229, 229, 232, 233, 233, 236, 243, 244, 252, 255, 257, 258, 260, 261, 263, 266, 269, 270, 277, 281, 292, 297, 302, 304, 318, 325, 331, 333, 346, 349, 357, 370, 379, 381, 385, 395], "ζ = 1/2": [45, 45, 47, 47, 72, 72, 87, 87, 89, 89, 95, 95, 101, 101, 120, 120, 121, 121, 128, 128, 135, 135, 136, 136, 155, 155, 160, 160, 172, 172, 175, 175, 180, 180, 193, 193, 198, 198, 207, 207, 214, 214, 217, 217, 218, 218, 224, 224, 231, 231, 234, 234, 235, 235, 245, 245, 254, 254, 258, 258, 260, 260, 265, 265, 270, 270, 281, 281, 303, 303, 311, 311, 314, 314, 322, 322, 348, 348, 364, 364, 381, 381, 390, 390]}, "(0, ζ, 0)": {"ζ = 0": [0, 0, 0, 65, 72, 73, 83, 86, 91, 97, 97, 105, 106, 109, 109, 115, 118, 118, 120, 126, 133, 134, 139, 139, 142, 150, 156, 156, 165, 166, 173, 179, 187, 189, 194, 197, 204, 206, 212, 212, 214, 216, 218, 219, 223, 223, 224, 225, 226, 227, 229, 234, 237, 238, 247, 248, 251, 253, 257, 257, 259, 259, 261, 270, 272, 274, 276, 285, 287, 290, 301, 302, 324, 327, 337, 339, 350, 350, 350, 378, 378, 381, 388, 396], "ζ = 1/4*": [77, 83, 95, 98, 100, 102, 107, 108, 110, 123, 126, 128, 130, 132, 134, 138, 140, 142, 144, 156, 156, 161, 163, 164, 164, 165, 165, 182, 182, 185, 185, 188, 189, 191, 194, 197, 198, 207, 209, 213, 217, 218, 219, 222, 228, 229, 232, 235, 240, 240, 243, 246, 252, 253, 254, 254, 256, 260, 260, 265, 269, 269, 275, 275, 276, 277, 279, 283, 286, 287, 288, 297, 307, 316, 316, 317, 331, 332, 332, 345, 346, 347, 356, 371], "ζ = 1/2": [105, 105, 109, 109, 130, 130, 133, 133, 136, 136, 136, 136, 137, 137, 140, 140, 143, 143, 146, 146, 159, 159, 161, 161, 164, 164, 172, 172, 176, 176, 186, 186, 197, 197, 201, 201, 207, 207, 214, 214, 233, 233, 234, 234, 234, 234, 238, 238, 249, 249, 254, 254, 259, 259, 262, 262, 264, 264, 267, 267, 271, 271, 273, 273, 284, 284, 285, 285, 294, 294, 297, 297, 304, 304, 312, 312, 319, 319, 319, 319, 341, 341, 343, 343]}, "(0, 0, ζ)": {"ζ = 0": [0, 0, 0, 65, 72, 73, 83, 86, 91, 97, 97, 105, 107, 109, 109, 115, 118, 118, 120, 126, 133, 134, 139, 139, 142, 151, 156, 157, 165, 166, 173, 179, 188, 194, 197, 198, 204, 206, 212, 212, 214, 216, 217, 219, 223, 223, 225, 226, 227, 229, 229, 234, 237, 238, 238, 247, 248, 251, 257, 257, 258, 259, 261, 262, 270, 272, 274, 280, 287, 290, 301, 302, 324, 327, 337, 339, 350, 350, 350, 359, 378, 381, 396, 418], "ζ = 1/4*": [21, 25, 43, 59, 69, 73, 78, 93, 93, 96, 100, 102, 107, 110, 110, 115, 116, 118, 118, 128, 130, 133, 134, 138, 139, 139, 147, 159, 164, 167, 182, 183, 189, 192, 196, 196, 207, 211, 212, 213, 216, 216, 217, 220, 222, 223, 225, 225, 229, 229, 229, 234, 236, 236, 240, 245, 247, 252, 255, 257, 258, 259, 261, 261, 268, 268, 275, 279, 291, 291, 300, 302, 323, 327, 334, 340, 350, 350, 358, 359, 375, 376, 402, 416], "ζ = 1/2": [41, 41, 49, 49, 83, 83, 85, 85, 88, 88, 100, 100, 110, 110, 113, 113, 115, 115, 119, 119, 129, 129, 131, 131, 139, 139, 154, 154, 166, 166, 183, 183, 190, 190, 198, 198, 212, 212, 213, 213, 216, 216, 222, 222, 222, 222, 225, 225, 229, 229, 233, 233, 235, 235, 242, 242, 248, 248, 256, 256, 258, 258, 260, 260, 267, 267, 277, 277, 292, 292, 300, 300, 325, 325, 336, 336, 353, 353, 362, 362, 371, 371, 410, 410]}}, "density_of_states": {"bin_width_cm-1": 25, "percent_of_modes": [0, 0, 1, 4, 8, 12, 9, 8, 9, 11, 13, 9, 6, 5, 3, 1, 0]}, "mean_frequency_cm-1": 216, "mean_frequency_by_element_cm-1": {"Ca": 155, "Sc": 211, "S": 234}, "debye_temperature_of_the_mean_frequency_K": 414, "widest_gap_cm-1": 0, "zero_point_energy_meV_per_atom": 40.2, "vibrational_free_energy_meV_per_atom": {"50 K": 40, "100 K": 38, "200 K": 25, "298 K": 1, "600 K": -112, "1000 K": -321}, "vibrational_entropy_J_per_K_mol_atoms": {"50 K": 1.5, "100 K": 6.9, "200 K": 18.4, "298 K": 27.0, "600 K": 43.6, "1000 K": 56.1}, "isochoric_heat_capacity_J_per_K_mol_atoms": {"50 K": 4.0, "100 K": 12.3, "200 K": 20.2, "298 K": 22.6, "600 K": 24.3, "1000 K": 24.7}, "isochoric_specific_heat_at_298_K_J_per_g_K": 0.613, "mean_on_site_force_constant_N_per_m": {"Ca": 63, "Sc": 136, "S": 113}, "rms_displacement_along_one_axis_at_298_K_Å": {"Ca": 0.104, "Sc": 0.085, "S": 0.086}, "rms_displacement_along_one_axis_at_0_K_Å": {"Ca": 0.055, "Sc": 0.046, "S": 0.051}, "rms_displacement_by_axis_at_298_K_Å": {"Ca": {"a": 0.119, "b": 0.089, "c": 0.101}, "Sc": {"a": 0.09, "b": 0.081, "c": 0.083}, "S": {"a": 0.091, "b": 0.081, "c": 0.086}}}, "ground_state": {"method": "r²SCAN", "program": "dft", "energy_above_hull_meV_per_atom": 0, "magnetic_order": "none"}, "notes_on_the_results": {"notes": ["The zone's boundary is listed only where a wave doubles the cell. The softest mode there has 49% of its kinetic energy on S, 36% on Sc and 15% on Ca, and moves the atoms mostly along a.", "The spectrum has no gap wider than 6 cm⁻¹."]}, "run_times": {"this_property": ["r²SCAN single point (28 atoms, 48 k-points): 36 s on 4 vCPUs (AMD EPYC).", "r²SCAN single point, 114 runs: from 19 s (28 atoms, 48 k-points) to 90 s (56 atoms, 24 k-points) on 16 vCPUs (AMD EPYC), summing to 1.7 h.", "r²SCAN DFPT permittivity and Born charges with their ground state (28 atoms, 24 k-points, further k-points of its own for the field's response): 79 s on 16 vCPUs (AMD EPYC).", "phonopy, phonon spectrum and thermal properties from given force constants (28 atoms): 9 s on 4 vCPUs (Intel Xeon).", "phonopy, phonon density of states from given force constants (28 atoms): 2 s on 4 vCPUs (Intel Xeon).", "phonopy, phonon dispersion from given force constants (28 atoms): 2 s on 4 vCPUs (Intel Xeon).", "Together these used 27 vCPU-hours."]}}